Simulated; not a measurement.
{"formula": "C14H11NO3", "space_group": "P2_1", "property": "effective masses", "method": {"name": "r²SCAN+rVV10 without spin–orbit coupling or phonons, as the bare bands' conductivity masses, averaged over each edge's carriers at 300 K", "program": "The DFT code and BoltzTraP2 26.3.1"}, "notes": ["A carrier's mass is the harmonic mean over directions.", "The distance to the next band is the least at one k-point, among the states within 0.1 eV of the edge.", "A density-of-states mass gives the effective density of states at 300 K, and can lie under the conductivity mass where a band isn't parabolic.", "Values are capped at 50 mₑ. A heavier mass is only rough, and the interpolation's noise can make it far too light.", "Coordinates of k are in the reciprocal axes of the conventional cell.", "The remaining notes are on the crystal's structure and ground state.", "In a crystal of molecules, the gap in r²SCAN+rVV10 was typically 35 to 45% narrower than by G₀W₀ in our tests."], "values": {"electron_mass_mₑ": 22, "electron_masses_by_direction_mₑ": {"along b": 7.5, "at 18° from a": "over 50", "at 18° from the normal to the ab plane": "over 50"}, "electron_density_of_states_mass_mₑ": 12, "effective_density_of_conduction_states_at_300_K_per_cm3": 1.1e+21, "conduction_bottom_at": "zone-boundary point k = (0.5, 0, 0)", "distance_to_the_next_conduction_band_eV": 0.09, "hole_mass_mₑ": 11, "hole_masses_by_direction_mₑ": {"at 18° from the normal to the ab plane": 7.2, "at 18° from a": 14, "along b": 14}, "hole_density_of_states_mass_mₑ": 7.9, "effective_density_of_valence_states_at_300_K_per_cm3": 5.6e+20, "valence_top_at": "Γ", "distance_to_the_next_valence_band_eV": 0.0}, "structure": {"cell": {"a": 8.48, "b": 6.042, "c": 11.259, "beta": 94.14}, "sites": [["C", "2a", 0.036, 0, 0.1968], ["C", "2a", 0.0815, 0.6289, 0.1283], ["C", "2a", 0.0803, 0.0903, 0.8819], ["C", "2a", 0.1261, 0.463, 0.8135], ["C", "2a", 0.1398, 0.8332, 0.1682], ["C", "2a", 0.1836, 0.2577, 0.8529], ["C", "2a", 0.1887, 0.9409, 0.5022], ["C", "2a", 0.2484, 0.7324, 0.4771], ["C", "2a", 0.2509, 0.0599, 0.6001], ["C", "2a", 0.3559, 0.2174, 0.8622], ["C", "2a", 0.3717, 0.6432, 0.55], ["C", "2a", 0.3742, 0.9699, 0.674], ["C", "2a", 0.4346, 0.7621, 0.6479], ["C", "2a", 0.4464, 0.0825, 0.7805], ["H", "2a", 0.0814, 0.16, 0.2265], ["H", "2a", 0.093, 0.0108, 0.445], ["H", "2a", 0.1265, 0.9319, 0.9136], ["H", "2a", 0.1616, 0.4997, 0.1037], ["H", "2a", 0.2082, 0.5909, 0.7905], ["H", "2a", 0.1989, 0.641, 0.4002], ["H", "2a", 0.2051, 0.2226, 0.6187], ["H", "2a", 0.2659, 0.8633, 0.1754], ["H", "2a", 0.4196, 0.4818, 0.5311], ["H", "2a", 0.4462, 0.5073, 0.1797], ["H", "2a", 0.47, 0.1926, 0.2946], ["O", "2a", 0.3404, 0.2102, 0.0702], ["O", "2a", 0.4257, 0.7203, -0.0048], ["O", "2a", 0.4515, 0.322, 0.7846], ["N", "2a", 0.4299, 0.2175, 0.9903]], "relaxed_in": "r²SCAN+rVV10", "starting_structure": "a measured one from the Crystallography Open Database"}, "ground_state": {"method": "r²SCAN+rVV10", "program": "dft", "energy_above_hull_meV_per_atom": 359, "magnetic_order": "none"}, "notes_on_the_results": {"notes": ["The conduction band comes within 0.02 eV of its bottom at Γ too.", "Electrons, whose edge lies at the zone-boundary point k = (0.5, 0, 0): 7.51 mₑ along b, 300 at 18° from a and 370 at 18° from the normal to the ab plane, with a harmonic mean of 21.5. Their band comes within 0.02 eV of that edge at Γ, where the gap counts as direct. Their density-of-states mass, with all bands and valleys, is 12.2 mₑ. At the edge's own wavevector, the next band lies 0.38 eV higher. Among the states within 0.1 eV of the edge, that vertical distance falls to about 0.09 eV.", "The remaining notes are on the crystal's structure and ground state.", "Its volume ends 6% smaller than in the measured structure from which it began. The calculation leaves out thermal and zero-point expansion."], "on_the_method": {"known_error": "We have no test on crystals of molecules or on bands as narrow as its electrons' and holes', whose masses depend strongly on the functional, and whose real carriers often hop as small polarons."}}, "run_times": {"this_property": ["r²SCAN+rVV10 single point with band energies, 5 runs (58 atoms, 18 k-points): from 14 s (bands at 33 k-points) to 99 s (bands at 320 k-points) on 16 vCPUs, summing to 5.5 min.", "BoltzTraP2, band interpolation and Boltzmann transport (58 atoms, 10 bands, 443 irreducible k-points): 4 s on 4 vCPUs (AMD EPYC).", "Together these used 88 vCPU-minutes."]}}